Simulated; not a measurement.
{"formula": "Nb2O5", "space_group": "C2/c", "property": "a dopant's or impurity's charge states, levels and formation energy", "of": {"defect": "Cr on Nb's site"}, "series": ["Guests on Nb's site in Nb2O5 (C2/c)", "Cr on Nb's site in different crystals"], "results": {"r²SCAN": {"method": {"name": "r²SCAN supercell at one k-point, searched from several starting structures in PBEsol, corrected for its size, and set against HSE06's band edges, with the energies of the states that are stable or nearly so from a larger supercell of 168 atoms", "program": "VASP 6.6.1 for the supercells and the alignment of the band edges, and our DFT code for the host's permittivities, gap in HSE06 and competing phases, with our own scripts for the search, the relaxations and the size correction", "known_error": "As it's run here, against 45 measured levels of 3d metals on a site (19 in Si or Ge), this method was 0.21 eV off on average, or 17% of the gap (101% at worst), and mostly too high, where guessing mid-gap is 24% off. Any that it didn't find in the gap (8) count as at its edge. That missed our pass mark, since it often mistook the change from one guest to another. As it's run here, 30 levels of 3d metals were 0.19 eV from measured ones on average, or 22% of their mean depth, and mostly too high. Any that it didn't find in the gap (1) count as at its edge. The tests of the method as it's run here weren't blind: the calculation, and our rules for which values count, were refined after results on those cases had been seen, though nothing was fitted to them. With earlier builds and no larger supercell, a blind test passed our mark on 28 levels of Ti to Cu, nearly all in tetrahedral semiconductors, whose depths were 0.18 eV from measured ones on average (21% of the mean depth), though both in gaps of over 3.5 eV were 0.8 eV too high. Formation energies were checked only for 8 interstitial 3d metals in Si, and were 0.43 eV (16%) from measured ones on average, and mostly too low.", "formation_energies": "They are VASP's, all raised by 0.76 eV, which is our DFT code's difference from it on single points at a charge of 0, each with its own elements. That is because VASP's PAW files here are lighter. At a charge of −2 the shifted energy still lies about 0.18 eV above our DFT code's. The codes' difference can change with the guest's valence and bonds, so at another charge most of that shift may not apply."}, "values": {"host_band_gap_in_HSE06_eV": 4.06, "stable_charges": [1, 0, -1, -2], "transition_levels": [{"charges": "+1/0", "above_valence_band_eV": 1.81, "below_conduction_band_eV": 2.25}, {"charges": "0/-1", "above_valence_band_eV": 2.24, "below_conduction_band_eV": 1.82}, {"charges": "-1/-2", "above_valence_band_eV": 2.28, "below_conduction_band_eV": 1.78}], "formation_energy_with_fermi_level_at_valence_band_top_eV": {"+1": -0.12, "0": 1.69, "-1": 3.93, "-2": 6.21}, "formation_energy_with_fermi_level_in_mid_gap_eV": 1.69, "growth_for_these_energies": {"favours_the_defect": "most", "chemical_potentials_from_elements_at_0_K_eV": {"Cr": -4.59, "Nb": -7.36}, "in_equilibrium_with": ["O₂ gas at 1000 K and 1 bar", "solid CrNbO₄ from Alexandria"]}, "unpaired_electrons": {"+1": 0, "0": 1, "-1": 2, "-2": 3}}, "bader_charges": {"method": "Bader's partition of r²SCAN's density in our DFT code, on VASP's structures and spins, in units of e. They are usually much smaller than formal charges.", "by_the_cell's_charge": {"+1": {"guest": 2.28, "atom_that_it_replaces": 2.88, "nearest_neighbours": [{"element": "O", "count": 4, "mean_charge": -0.89, "in_the_perfect_crystal": -1.13}]}, "0": {"guest": 2.21, "atom_that_it_replaces": 2.88, "nearest_neighbours": [{"element": "O", "count": 4, "mean_charge": -0.99, "in_the_perfect_crystal": -1.13}]}, "−1": {"guest": 2.1, "atom_that_it_replaces": 2.88, "nearest_neighbours": [{"element": "O", "count": 5, "mean_charge": -1.09, "in_the_perfect_crystal": -1.15}]}, "−2": {"guest": 1.94, "atom_that_it_replaces": 2.88, "nearest_neighbours": [{"element": "O", "count": 6, "mean_charge": -1.14, "in_the_perfect_crystal": -1.17}]}}}, "second_code": {"method": "Our DFT code repeated the stable states in r²SCAN as single points on VASP's structures and spins, with its own PAW files and its own energies of the elements. It then searched each for a lower electronic state, with the spin free and the atoms held. The structures, the band edges, any change in a larger supercell and any hydrogen-like estimate are taken from the first calculation, so those aren't checked.", "levels_above_valence_band": {"(+1/0)": {"VASP_eV": 1.81, "dft_eV": 1.75, "difference_as_percent_of_the_gap": -1.6}, "(0/−1)": {"VASP_eV": 2.24, "dft_eV": 2.17, "difference_as_percent_of_the_gap": -1.7}, "(−1/−2)": {"VASP_eV": 2.28, "dft_eV": 2.17, "difference_as_percent_of_the_gap": -2.8}}, "formation_energy_from_the_elements_in_mid_gap": {"dft_eV": 4.46, "difference_as_percent": 20.5}, "search_by_charge": {"+1": "It found no state more than 0.05 eV lower.", "0": "It found no state more than 0.05 eV lower.", "−1": "It found no state more than 0.05 eV lower.", "−2": "It found no state more than 0.05 eV lower."}}, "g0w0": {"method": "Our DFT code ran G₀W₀ from r²SCAN, without spin–orbit coupling, on the host's own cell, with a k-mesh of 3×3×3, and on the defect's closed shells, with the supercell's 70 sites and one k-point. A closed shell's quasiparticle gives the level with the atoms held, and our own code corrects that for the cell's size, taking its charge as a point. VASP's energy of the relaxation that follows is added where an electron leaves, and subtracted where one arrives. A level that takes several electrons at once is the mean of its steps. These levels weren't converged in the cell's size or checked against measurements, and a d or f level can depend strongly on the functional from which G₀W₀ starts.", "host's_gap_eV": 4.08, "levels": {"(+1/0)": {"r²SCAN's_level_as_percent_of_HSE06's_gap": 45, "G₀W₀'s_level_above_its_valence_band_eV": 1.64, "as_percent_of_its_gap": 40, "steps": [{"from_charge": 1, "to_charge": 0, "G₀W₀'s_level_with_the_atoms_held_eV": 2.54, "r²SCAN's_relaxation_energy_eV": 0.91}]}}}}, "HSE06": {"method": {"name": "HSE06 supercell at one k-point, with the atoms relaxed from where r²SCAN left them after a search in PBEsol, and also from where the other hybrid did, and corrected for its size, with r²SCAN's changes of energy in a larger supercell of 168 atoms", "program": "Our DFT code, after the semilocal runs in VASP 6.6.1, with our own scripts for the search, the relaxations and the size correction", "known_error": "As it's run here, against 45 measured levels of 3d metals on a site (19 in Si or Ge), this method was 0.18 eV off on average, or 16% of the gap (101% at worst), where guessing mid-gap is 24% off. Any that it didn't find in the gap (7) count as at its edge. That missed our pass mark, since it often mistook the change from one guest to another. As it's run here, 30 levels of 3d metals were 0.18 eV from measured ones on average, or 21% of their mean depth. Any that it didn't find in the gap (5) count as at its edge. The tests of the method as it's run here weren't blind: the calculation, and our rules for which values count, were refined after results on those cases had been seen, though nothing was fitted to them."}, "values": {"host_band_gap_eV": 4.08, "stable_charges": [1, 0, -1, -2], "transition_levels": [{"charges": "+1/0", "above_valence_band_eV": 1.24, "below_conduction_band_eV": 2.84}, {"charges": "0/-1", "above_valence_band_eV": 1.71, "below_conduction_band_eV": 2.37}, {"charges": "-1/-2", "above_valence_band_eV": 1.81, "below_conduction_band_eV": 2.27}], "capture_of_a_carrier": {"charge_before": -1, "captures": "electron", "zero_phonon_line_eV": 2.27, "relaxation_energy_eV": 1.51, "mean_phonon_energy_meV": 75, "huang_rhys_factor": 20.2, "classical_barrier_to_nonradiative_capture_eV": 0.1, "emission_peak_if_radiative_eV": null, "emission_width_at_300_K_eV": null}}}, "DD-RSH-CAM": {"method": {"name": "DD-RSH-CAM supercell at one k-point, with the atoms relaxed from where r²SCAN left them after a search in PBEsol, and also from where the other hybrid did, and from its own state with a further hole, and corrected for its size, with r²SCAN's changes of energy in a larger supercell of 168 atoms", "program": "Our DFT code, after the semilocal runs in VASP 6.6.1, with our own scripts for the search, the relaxations and the size correction", "known_error": "As it's run here, against 42 measured levels of 3d metals on a site (19 in Si or Ge), this method was 0.23 eV off on average, or 19% of the gap (89% at worst), where guessing mid-gap is 24% off. Any that it didn't find in the gap (7) count as at its edge. That missed our pass mark, since it often mistook the change from one guest to another. It gave no value for 3 more. As it's run here, 27 levels of 3d metals were 0.44 eV from measured ones on average, or 51% of their mean depth. We count that as a miss. Any that it didn't find in the gap (7) count as at its edge. It gave no value for 3 more, which may be the harder ones. The tests of the method as it's run here weren't blind: the calculation, and our rules for which values count, were refined after results on those cases had been seen, though nothing was fitted to them."}, "values": {"host_band_gap_eV": 4.82, "stable_charges": [1, 0, -1, -2], "further_charges_may_be_stable": true, "transition_levels": [{"charges": "+1/0", "above_valence_band_eV": 1.55, "below_conduction_band_eV": 3.27}, {"charges": "0/-1", "above_valence_band_eV": 1.84, "below_conduction_band_eV": 2.98}, {"charges": "-1/-2", "above_valence_band_eV": 2.3, "below_conduction_band_eV": 2.51}], "capture_of_a_carrier": {"charge_before": -1, "captures": "electron", "zero_phonon_line_eV": 2.51, "relaxation_energy_eV": 1.87, "mean_phonon_energy_meV": 47, "huang_rhys_factor": 40.2, "classical_barrier_to_nonradiative_capture_eV": 0.06, "emission_peak_if_radiative_eV": null, "emission_width_at_300_K_eV": null}}}}, "formation_energy_from_the_elements_in_mid_gap": {"about": "The guest comes from its element at 0 K, and any atom that it replaces returns to its own, so no compound limits their chemical potentials. The Fermi level is in the middle of HSE06's gap, and each method has its own lowest charge there. The elements have r²SCAN's structures and magnetic orders in each method, but for weak moments and moves worth under 0.05 eV, and any change that r²SCAN found in a larger supercell is added in each, unless the notes on HSE06 say otherwise. Unless it's noted otherwise, the r²SCAN and rev-vdW-DF2 values are VASP's, shifted by our DFT code's difference from it on single points in r²SCAN. The HSE06 value comes from the same code and supercells as its levels, with no dispersion forces. The rev-vdW-DF2 value comes from single points in VASP on r²SCAN's structures and spins, at each charge within 0.5 eV of the lowest in r²SCAN. HSE06's and rev-vdW-DF2's formation energies haven't been checked against measurements. The charge in mid-gap is 0 in r²SCAN, −2 in HSE06, +1 in rev-vdW-DF2. HSE06's value rests on elemental Cr and Nb, and a hybrid is poorly suited to a magnetic metal. The shift of VASP's values is 0.76 eV upwards.", "r²SCAN": {"program": "VASP, shifted towards our DFT code", "charge": 0, "energy_eV": 4.46}, "HSE06": {"program": "our DFT code", "charge": -2, "energy_eV": 4.63, "by_charge_with_fermi_level_at_valence_band_top_eV": {"+1": 3.95, "0": 5.18, "−1": 6.9, "−2": 8.71}}, "rev-vdW-DF2": {"program": "VASP, shifted towards our DFT code", "charge": 1, "energy_eV": 4.01}, "agreement": {"on_the_sign": "they agree", "spread_eV": 0.62, "spread_as_percent_of_the_mean_size": 14}}, "explaining_quantities": {"about": "These are for the first supercell, and the charges that came out stable, except those whose energy is only an estimate. Each functional relaxes from the last one's structure, and stops once it's predicted to gain under 8 meV more (16 in r²SCAN, after its first step), so distances may be a few hundredths of an Å off its own minimum, or still the last one's. One k-point can split bonds that should be equal, by as much as 6% for a soft centre in a narrow gap, and so a splitting of that size doesn't show a real distortion. A guest's move off its site may be false too. Orbitals are Kohn–Sham ones at the supercell's one k-point, which misses the band edges, and count from that functional's own valence-band top with no correction for the cell's charge, so they aren't transition levels. The nearest atoms needn't all be bonded.", "host_band_edges_on_r²SCAN's_structure_with_the_mean_potentials_aligned": {"r²SCAN": {"valence_band_top_eV": 0.0, "conduction_band_bottom_eV": 3.01}, "HSE06": {"valence_band_top_eV": -0.7, "conduction_band_bottom_eV": 3.36}}, "host_static_permittivity_in_r²SCAN_principal_values": [17.1, 30.3, 58.0], "r²SCAN": {"moments_and_shares": "within VASP's atomic spheres", "nearest_atoms_of_the_replaced_atom_Å": {"O": [1.82, 1.93, 1.96, 2.06, 2.13, 2.23]}, "by_charge": {"+1": {"nearest_atoms_Å": {"O": [1.61, 1.71, 1.72, 1.95, 2.02, 2.21]}, "guest_off_its_site_Å": 0.02, "largest_move_of_a_host_atom_Å": 0.26, "the_cell's_moment_μB": 0, "highest_filled_orbital": {"eV": -0.05, "percent_on_the_guest": 0}, "lowest_empty_orbital": {"eV": 1.66, "percent_on_the_guest": 64}}, "0": {"nearest_atoms_Å": {"O": [1.6, 1.83, 1.89, 1.92, 1.99, 2.17]}, "guest_off_its_site_Å": 0.1, "largest_move_of_a_host_atom_Å": 0.22, "the_cell's_moment_μB": 1, "moment_on_the_guest_μB": 1.06, "highest_filled_orbital": {"eV": 0.65, "percent_on_the_guest": 52}, "lowest_empty_orbital": {"eV": 1.73, "percent_on_the_guest": 62}}, "-1": {"no_atom_moved_in_this_functional": true, "nearest_atoms_Å": {"O": [1.72, 1.9, 1.98, 2.01, 2.13]}, "guest_off_its_site_Å": 0.15, "largest_move_of_a_host_atom_Å": 0.16, "the_cell's_moment_μB": 2, "moment_on_the_guest_μB": 1.86, "highest_filled_orbital": {"eV": 1.25, "percent_on_the_guest": 58}, "lowest_empty_orbital": {"eV": 1.93, "percent_on_the_guest": 61}}, "-2": {"nearest_atoms_Å": {"O": [1.89, 1.92, 1.94, 2.0, 2.02, 2.06]}, "guest_off_its_site_Å": 0.19, "largest_move_of_a_host_atom_Å": 0.26, "the_cell's_moment_μB": 3, "moment_on_the_guest_μB": 2.54, "highest_filled_orbital": {"eV": 1.26, "percent_on_the_guest": 68}, "lowest_empty_orbital": {"eV": 3.07, "percent_on_the_guest": 1}}}}, "HSE06": {"moments_and_shares": "Hirshfeld's and Voronoi's, in our DFT code", "nearest_atoms_of_the_replaced_atom_Å": {"O": [1.78, 1.91, 1.94, 2.07, 2.12]}, "by_charge": {"+1": {"nearest_atoms_Å": {"O": [1.65, 1.69, 2.0, 2.1]}, "guest_off_its_site_Å": 0.04, "largest_move_of_a_host_atom_Å": 0.32, "the_cell's_moment_μB": 0, "highest_filled_orbital": {"eV": -0.09, "percent_on_the_guest": 0}, "lowest_empty_orbital": {"eV": 2.96, "percent_on_the_guest": 56}}, "0": {"nearest_atoms_Å": {"O": [1.84, 1.9, 1.95, 2.02]}, "guest_off_its_site_Å": 0.08, "largest_move_of_a_host_atom_Å": 0.23, "the_cell's_moment_μB": 1, "moment_on_the_guest_μB": 1.13, "highest_filled_orbital": {"eV": 0.05, "percent_on_the_guest": 17}, "lowest_empty_orbital": {"eV": 2.85, "percent_on_the_guest": 56}}, "-1": {"nearest_atoms_Å": {"O": [1.69, 1.91, 1.94, 2.02, 2.05]}, "guest_off_its_site_Å": 0.14, "largest_move_of_a_host_atom_Å": 0.13, "the_cell's_moment_μB": 2, "moment_on_the_guest_μB": 2.06, "highest_filled_orbital": {"eV": 0.58, "percent_on_the_guest": 37}, "lowest_empty_orbital": {"eV": 3.09, "percent_on_the_guest": 49}}, "-2": {"nearest_atoms_Å": {"O": [1.91, 1.96, 1.97, 2.03, 2.06, 2.07]}, "guest_off_its_site_Å": 0.19, "largest_move_of_a_host_atom_Å": 0.25, "the_cell's_moment_μB": 3, "moment_on_the_guest_μB": 2.74, "highest_filled_orbital": {"eV": 0.49, "percent_on_the_guest": 45}, "lowest_empty_orbital": {"eV": 4.24, "percent_on_the_guest": 1}}}}, "DD-RSH-CAM": {"moments_and_shares": "Hirshfeld's and Voronoi's, in our DFT code", "nearest_atoms_of_the_replaced_atom_Å": {"O": [1.77, 1.9, 1.94, 2.06, 2.12]}, "by_charge": {"+1": {"nearest_atoms_Å": {"O": [1.91, 1.95, 1.99, 2.01, 2.02]}, "guest_off_its_site_Å": 0.25, "largest_move_of_a_host_atom_Å": 0.15, "the_cell's_moment_μB": 0, "moment_on_the_guest_μB": 2.68, "highest_filled_orbital": {"eV": -0.12, "percent_on_the_guest": 5}, "lowest_empty_orbital": {"eV": 3.76, "percent_on_the_guest": 3}}, "0": {"nearest_atoms_Å": {"O": [1.89, 1.92, 1.96, 2.01, 2.02, 2.02]}, "guest_off_its_site_Å": 0.25, "largest_move_of_a_host_atom_Å": 0.13, "the_cell's_moment_μB": 1, "moment_on_the_guest_μB": 2.71, "highest_filled_orbital": {"eV": -0.12, "percent_on_the_guest": 5}, "lowest_empty_orbital": {"eV": 3.81, "percent_on_the_guest": 4}}, "-1": {"nearest_atoms_Å": {"O": [1.87, 1.96, 1.98, 2.03, 2.04, 2.1]}, "guest_off_its_site_Å": 0.21, "largest_move_of_a_host_atom_Å": 0.13, "the_cell's_moment_μB": 2, "moment_on_the_guest_μB": 2.76, "highest_filled_orbital": {"eV": -0.09, "percent_on_the_guest": 6}, "lowest_empty_orbital": {"eV": 4.48, "percent_on_the_guest": 4}}, "-2": {"nearest_atoms_Å": {"O": [1.92, 1.97, 1.97, 2.03, 2.05, 2.08]}, "guest_off_its_site_Å": 0.19, "largest_move_of_a_host_atom_Å": 0.26, "the_cell's_moment_μB": 3, "moment_on_the_guest_μB": 2.8, "highest_filled_orbital": {"eV": -0.02, "percent_on_the_guest": 5}, "lowest_empty_orbital": {"eV": 5.01, "percent_on_the_guest": 0}}}}}, "structure": {"host": {"relaxed_in": "r²SCAN", "relaxed_by": "our DFT code", "cell": {"a": 12.795, "b": 4.893, "c": 5.577, "beta": 104.55}, "sites": [["Nb", "8f", 0.1403, 0.2423, 0.2512], ["O", "4e", 0, 0.1056, 0.25], ["O", "8f", 0.1099, 0.4453, 0.9734], ["O", "8f", 0.2055, 0.07, 0.6279]], "starting_structure": "a measured one from the Crystallography Open Database"}, "defect_in_r²SCAN": {"supercell_vectors_Å": [[6.397, -7.339, 0.03], [-7.823, -2.446, 5.362], [-4.971, -7.339, -5.421]], "the_16_nearest_atoms_from_the_guest_by_charge_Å": {"+1": [["O", -0.03, 0.89, -1.34], ["O", 0.88, -1.37, -0.51], ["O", -1.61, -0.6, 0.04], ["O", -0.64, 1.44, 1.15], ["O", 1.72, 0.86, 0.64], ["O", 0.29, -0.82, 2.03], ["O", -1.1, -1.64, -2.7], ["Nb", 2.09, 0.06, 2.7], ["O", -2.84, 1.52, -1.18], ["O", 0.98, 3.3, -0.65], ["O", 2.45, 1.58, -2.01], ["O", 2.83, -1.47, 1.55], ["Nb", -3.56, 0.0, -0.01], ["Nb", -0.71, -2.35, 2.67], ["O", -0.74, -3.37, 1.16], ["Nb", 2.78, 2.39, 0.03]], "0": [["O", -0.03, 0.82, -1.38], ["O", -1.68, -0.72, 0.0], ["O", 0.9, -1.53, -0.63], ["O", -0.72, 1.39, 1.12], ["O", 1.71, 0.8, 0.61], ["O", 0.26, -0.88, 1.97], ["Nb", 2.05, 0.0, 2.67], ["O", -1.16, -1.69, -2.76], ["O", 0.92, 3.26, -0.68], ["O", -2.89, 1.46, -1.21], ["Nb", -3.5, -0.11, -0.04], ["O", 2.42, 1.54, -2.05], ["O", 2.79, -1.53, 1.54], ["Nb", 2.74, 2.35, -0.01], ["Nb", -0.74, -2.41, 2.63], ["Nb", -0.74, 2.41, 2.63]], "-1": [["O", 0.01, 0.81, -1.51], ["O", -1.73, -0.74, -0.07], ["O", -0.73, 1.4, 1.05], ["O", 1.73, 0.78, 0.56], ["O", 0.95, -1.61, -0.73], ["O", 0.26, -0.92, 1.91], ["Nb", 2.04, -0.03, 2.62], ["O", 0.95, 3.25, -0.71], ["O", -2.91, 1.43, -1.25], ["O", -1.16, -1.74, -2.81], ["Nb", -3.51, -0.16, -0.1], ["O", 2.78, -1.56, 1.48], ["O", 2.47, 1.51, -2.1], ["Nb", 2.74, 2.33, -0.05], ["Nb", -0.77, 2.39, 2.59], ["Nb", -0.74, -2.45, 2.59]], "-2": [["O", -0.05, 0.92, -1.65], ["O", -1.78, -0.72, -0.17], ["O", -0.77, 1.48, 0.99], ["O", 1.74, 0.86, 0.49], ["O", 0.96, -1.57, -0.83], ["O", 0.24, -0.86, 1.86], ["Nb", 2.01, 0.05, 2.54], ["O", 2.76, -1.49, 1.4], ["Nb", -3.5, -0.1, -0.2], ["O", 0.94, 3.32, -0.79], ["O", -1.18, -1.68, -2.9], ["O", -2.93, 1.5, -1.35], ["Nb", -0.77, -2.4, 2.52], ["Nb", 2.64, -2.44, -0.15], ["Nb", 0.55, 2.3, -2.72], ["Nb", -0.84, 2.47, 2.49]]}}}, "notes": {"on all the methods": ["Charges from +1 to −3 were calculated, in a supercell of 70 atoms whose images lie 9.7 Å apart. There, at one mean-value k-point, away from Γ, VASP relaxed 89 defect structures with PBEsol, and then, with r²SCAN, the best at each charge that the defect held. A relaxation stops, often at its first step in the second functional, once it is predicted to gain under 4 meV more in the first or 8 meV in the second (16 after its first step), and that gain is counted. One that runs out of steps may have up to 50 meV left. The size correction (after Kumagai and Oba) uses a static permittivity of 17 to 58 by axis. Of the structures in PBEsol, 24 began from random distortions, at charges of +1, 0, −1 and −2. Where PBEsol left other forms near the best there, the lowest few were relaxed in r²SCAN too. Last, at +1, 16 in PBEsol began with two of the host's O atoms joined. That stage found no clearly lower state that is counted.", "Only the nearest neighbours are listed, so longer bonds may be left out.", "Every value leaves out spin–orbit coupling, which in r²SCAN hardly changes the host's gap.", "The host was relaxed with its symmetry kept. On a coarser k-mesh that both codes took, VASP's gap with the supercell's PAW files differs from our DFT code's in HSE06 by −0.085 eV (−2.1%), and in DD-RSH-CAM by −0.088 eV (−1.8%). The conduction-band bottom is set by our DFT code's gap, so depths below it from VASP's cells would change by as much against VASP's own.", "DD-RSH-CAM's share of exact exchange comes from the electronic permittivity in r²SCAN, and wasn't made self-consistent. Fitted to the screening in the random-phase approximation on r²SCAN's bands, its inverse range is 1.41 Å⁻¹.", "The search can still miss a lower structure. In 91 settled defects of a random sample, twelve further random starting structures at each charge that they held lowered the least energy at some Fermi level by over 0.1 eV in 11, in r²SCAN's first supercell. The median of those falls was 0.4 eV (17% of the gap), and the largest 1.9 eV. Counting unstable charges too, 27 of 424 states fell by over 0.1 eV. This record's values include no such further random structures.", "To scale any error here, 0.1 eV is 2.5% of this crystal's gap in HSE06. The tests and other runs of ours that the methods' notes cite mostly used earlier builds of the programs."], "on r²SCAN": ["Aligned by the mean electrostatic potential, HSE06's valence-band top lies 0.70 eV below r²SCAN's, and its conduction-band bottom 0.35 eV above r²SCAN's, whose gap is 3.01 eV with the supercell's settings. Unless it is said below, a deep level stays put while those edges move, so its depth changes by that edge's shift.", "With r²SCAN, VASP also relaxed the states that are stable or nearly so in a larger supercell, of 168 atoms whose images lie 12.8 Å apart, and corrected them likewise. That changed their energies by +0.01 eV at +1, +0.01 eV at 0, +0.03 eV at −1 and +0.12 eV at −2. The results include those changes, while the structures and the relaxation that follows a capture are the first cell's. Any other charge takes the change of the nearest one that was repeated. Counting from the valence-band top, the first cell alone gave (+1/0) at 1.80 eV; (0/−2) at 2.21 eV.", "At a charge of +1, it has 5 O at 1.61 to 2.02 Å, where Nb had 5 O at 1.80 to 2.13 Å. At a charge of 0, with one unpaired electron and 76% of the atoms' spin on one Cr, it has 5 O at 1.60 to 1.99 Å, where Nb had 5 O at 1.80 to 2.13 Å. At a charge of −1, with two unpaired electrons and 84% of the atoms' spin on one Cr, it has 5 O at 1.72 to 2.01 Å, where Nb had 5 O at 1.80 to 2.13 Å. At a charge of −2, with three unpaired electrons and 89% of the atoms' spin on one Cr, it has 6 O at 1.89 to 2.06 Å, where Nb had 6 O at 1.80 to 2.22 Å.", "Of that relaxation, 0.26 eV is the correction for the cell's size, mostly for the ions' polarisation beyond it. The motion and its forces are only those within the cell. By the forces that set off that motion, the phonons' mean energy is 77 meV, and so the Huang–Rhys factor is 10. That makes the band 0.58 eV wide at half its height in the cold, and 0.61 eV at 300 K. The two states' parabolas cross 0.67 eV up, which is the classical barrier to capture without light. Any error in HSE06's gap passes into these energies. Stiff modes rule the phonons' mean energy, so the Huang–Rhys factor is a lower bound. This isn't the light of a transition within Cr's own d or f shells, which wasn't calculated. The hole is taken from its band's edge, though by this method it first traps itself in this crystal, by 0.42 eV, which would lower the zero-phonon line by as much. In our tests of an earlier version of this method in GaN, emission peaks were 0.15 to 0.9 eV too low, or 4 to 26% of its gap.", "At a charge of −1 at least one starting structure didn't settle, or moved atoms too far out for this cell, and is left out. Where Cr has a partly filled d or f shell, its levels are less sure, since r²SCAN misplaces such a shell.", "No formation energy is given at a charge of −3, where the spin that lay lowest in PBEsol had some of its charge in a band, so that the one that was kept may be an excited state.", "O₂ is taken as no richer than at 1000 K and 1 bar, and all else is at 0 K. With the Fermi level less than 0.12 eV above the valence-band top, or less than 0.95 eV below the conduction-band bottom, its energy is below zero, so it would form until it had pushed the Fermi level back.", "The charge −1 is stable by only 0.02 eV, which is within this method's error, so it may not be stable at all. In such a compound of Nb, HSE06's gap may be too wide as well as too narrow, and the levels' depths err with it. The edges' error also passes into the formation energies of charged states, and of those with a shallow or localised carrier.", "The chemical potentials rest on energies at 0 K in r²SCAN, by our DFT code, of the elements, the host and any competing phases, each relaxed within its symmetry and searched for lower magnetic states in small cells. Those phases were picked from lists of known and predicted crystals by earlier calculations and learned potentials' estimates, so one may have been missed. Unmeasured cells that seem to be only the host with a little of the guest weren't counted.", "The potentials depend on a compound of which our lists have no measured structure. If it isn't really so stable, the defect would usually cost less."], "on HSE06": ["Our DFT code then relaxed the perfect cell and eight of the defect's structures in HSE06, on the same lattice. The perfect cell's atoms moved by up to 0.11 Å, which gained 1.05 eV, and the defect's structures were given the same moves beforehand. The valence-band top and the gap of 4.08 eV are HSE06's by our DFT code for the crystal's own cell, whose atoms were relaxed likewise, but on a k-mesh and with its symmetry kept. That widened the gap by 0.02 eV.", "At each structure's end our DFT code searched for a lower electronic state, with the net spin free. The atoms were held in that search, so it can miss a state that is lower only once they have moved. For the states that count it found none more than 0.03 eV lower.", "At a charge of 0 the defect was also relaxed from the structure and spin that it first had in DD-RSH-CAM, which gave no clearly lower state that it holds tightly. At a charge of −3 the defect was also relaxed from the structure and spin that it first had in DD-RSH-CAM, which gave the state that counts, whose gain on relaxing is from there.", "With r²SCAN, VASP also relaxed the states that are stable or nearly so in a larger supercell, of 168 atoms whose images lie 12.8 Å apart, and corrected them likewise. That changed their energies by +0.01 eV at +1, +0.01 eV at 0, +0.03 eV at −1 and +0.12 eV at −2. HSE06 wasn't run in that cell, and its energies at those charges are given the same changes. Any other charge takes the change of the nearest one that was repeated.", "As the Fermi level rises through the gap, the defect's charge goes from +1 to 0, then −1, then −2. (+1/0) lies 1.24 eV above the valence-band top and 2.84 eV below the conduction-band bottom. (0/−1) lies 1.71 eV above the valence-band top and 2.37 eV below the conduction-band bottom. (−1/−2) lies 1.81 eV above the valence-band top and 2.27 eV below the conduction-band bottom.", "At a charge of −1, with two unpaired electrons and 85% of the atoms' spin on one Cr, it has 5 O at 1.69 to 2.05 Å, where Nb had 5 O at 1.76 to 2.13 Å. At a charge of −2, with three unpaired electrons and 91% of the atoms' spin on one Cr, it has 6 O at 1.91 to 2.07 Å, where Nb had 6 O at 1.76 to 2.22 Å.", "The defect's own relaxation in HSE06 gained 0.10 eV at +1, 0.07 eV at 0, 0.11 eV at −1, 0.18 eV at −2 and 0.06 eV at −3.", "At a charge of −1 the defect can capture an electron from the conduction-band bottom, which frees 2.27 eV. The atoms then move, by 2.5 amu^½ Å in mass-weighted distance, and give 1.51 eV to phonons, so the emission peaks at 0.76 eV. Of that relaxation, 0.36 eV is the correction for the cell's size, mostly for the ions' polarisation beyond it. The motion and its forces are only those within the cell. By the forces that set off that motion, the phonons' mean energy is 75 meV, and so the Huang–Rhys factor is 20. That makes the band 0.79 eV wide at half its height in the cold, and 0.83 eV at 300 K. The two states' parabolas cross 0.10 eV up, which is the classical barrier to capture without light. Any error in HSE06's gap passes into these energies. Stiff modes rule the phonons' mean energy, so the Huang–Rhys factor is a lower bound. This isn't the light of a transition within Cr's own d or f shells, which wasn't calculated. By these energies so much of what the capture frees goes to phonons that it would hardly give light, so its peak and width are only for information. This hybrid's light, as it's calculated here, wasn't checked against measurement.", "At a charge of −1 at least one starting structure didn't settle, or moved atoms too far out for this cell, and is left out. Where Cr has a partly filled d or f shell, its levels are less sure, since its starting structures and spins come from semilocal functionals, and a hybrid too can misplace such a shell.", "These further numbers aren't settled. Another state at a charge of −3 isn't counted, since some of the charge is in a band. If it is counted, then by HSE06's own states, at +1, 0, −1, −2 and −3, (−2/−3) lies 0.05 eV below the conduction-band bottom. The energy of so spread an electron depends on the cell. At its one k-point, the perfect crystal's lowest empty level lies 0.18 eV above the conduction-band bottom, and the electron gains up to 0.15 eV by exchange with itself.", "The charge −1 is stable by only 0.05 eV, which is within this method's error, so it may not be stable at all. In such a compound of Nb, HSE06's gap may be too wide as well as too narrow, and the levels' depths err with it."], "on DD-RSH-CAM": ["Our DFT code then relaxed the perfect cell and nine of the defect's structures in DD-RSH-CAM, on the same lattice. The valence-band top and the gap of 4.82 eV are DD-RSH-CAM's by our DFT code for the crystal's own cell, whose atoms were relaxed likewise, but on a k-mesh and with its symmetry kept. That hardly changed the gap. DD-RSH-CAM's share of exact exchange falls from 100% at short range to 18% at long range, which is the inverse of the crystal's electronic permittivity, and is half way between at 0.3 Å. Where a band edge is made of d levels whose shell isn't full, DD-RSH-CAM's gap can be far too wide: by 1 to 3 eV in the monoxides from MnO to NiO (Liu et al., 2020, J. Phys.: Condens. Matter 32, 015502). In our tests it is 0.7 eV too wide in TiO₂, whose shell is empty, and in LiCoO₂, whose cobalt has no moment, it is 6.5 eV where HSE06 gives 4.2.", "At each structure's end our DFT code searched for a lower electronic state, with the net spin free. The atoms were held in that search, so it can miss a state that is lower only once they have moved. At a charge of +1 the state that counts is that search's, with opposed moments and no net spin, and lies 0.13 eV below the state with two unpaired electrons from which the search began, which is part of its gain on relaxing. At a charge of 0 the state that counts is that search's, with one unpaired electron, and lies 0.12 eV below the state with three unpaired electrons from which the search began, which is part of its gain on relaxing. At a charge of −3 the state that counts is that search's, with four unpaired electrons, and lies 2.67 eV below the state with no net spin from which the search began, which is part of its gain on relaxing.", "At a charge of 0 the defect was also relaxed from the structure and spin that it first had in HSE06, which gave no clearly lower state that it holds tightly. At a charge of 0 the defect was also relaxed from this hybrid's state at a charge of −1, with a further hole put on another O nearby, which gave the state that counts, whose gain on relaxing is from there. It takes the larger supercell's change at −1, whatever is said of its own charge. At a charge of +1 the defect was also relaxed from this hybrid's state at a charge of 0, with a further hole put on another O nearby, which gave the state that counts, whose gain on relaxing is from there. It takes the larger supercell's change at 0, whatever is said of its own charge.", "With r²SCAN, VASP also relaxed the states that are stable or nearly so in a larger supercell, of 168 atoms whose images lie 12.8 Å apart, and corrected them likewise. That changed their energies by +0.01 eV at +1, +0.01 eV at 0, +0.03 eV at −1 and +0.12 eV at −2. DD-RSH-CAM wasn't run in that cell, and its energies at those charges are given the same changes. Any other charge takes the change of the nearest one that was repeated.", "As the Fermi level rises through the gap, the defect's charge goes from +1 to 0, then −1, then −2. (+1/0) lies 1.55 eV above the valence-band top and 3.27 eV below the conduction-band bottom. (0/−1) lies 1.84 eV above the valence-band top and 2.98 eV below the conduction-band bottom. (−1/−2) lies 2.30 eV above the valence-band top and 2.51 eV below the conduction-band bottom.", "That puts (+1/0) 2.25 eV, (0/−1) 1.82 eV and (−1/−2) 1.78 eV below HSE06's conduction-band bottom.", "At a charge of 0, with one unpaired electron and 57% of the atoms' spin on one Cr, it has 6 O at 1.89 to 2.02 Å, where Nb had 6 O at 1.75 to 2.21 Å. At a charge of −1, with two unpaired electrons and 72% of the atoms' spin on one Cr, it has 6 O at 1.87 to 2.10 Å, where Nb had 6 O at 1.75 to 2.21 Å. At a charge of −2, with three unpaired electrons and 93% of the atoms' spin on one Cr, it has 6 O at 1.92 to 2.08 Å, where Nb had 6 O at 1.75 to 2.21 Å.", "The defect's own relaxation in DD-RSH-CAM gained 0.85 eV at +1, 1.57 eV at 0, 0.80 eV at −1, 0.29 eV at −2 and 4.18 eV at −3.", "At a charge of −1 the defect can capture an electron from the conduction-band bottom, which frees 2.51 eV. The atoms then move, by 3.3 amu^½ Å in mass-weighted distance, and give 1.87 eV to phonons, so the emission peaks at 0.64 eV. Of that relaxation, 0.35 eV is the correction for the cell's size, mostly for the ions' polarisation beyond it. The motion and its forces are only those within the cell. By the forces that set off that motion, the phonons' mean energy is 47 meV, and so the Huang–Rhys factor is 40. That makes the band 0.69 eV wide at half its height in the cold, and 0.82 eV at 300 K. The two states' parabolas cross 0.06 eV up, which is the classical barrier to capture without light. Any error in DD-RSH-CAM's gap passes into these energies. Stiff modes rule the phonons' mean energy, so the Huang–Rhys factor is a lower bound. This isn't the light of a transition within Cr's own d or f shells, which wasn't calculated. By these energies so much of what the capture frees goes to phonons that it would hardly give light, so its peak and width are only for information. This hybrid's light, as it's calculated here, wasn't checked against measurement.", "At a charge of −1 at least one starting structure didn't settle, or moved atoms too far out for this cell, and is left out. Where Cr has a partly filled d or f shell, its levels are less sure, since its starting structures and spins come from semilocal functionals, and a hybrid too can misplace such a shell.", "These further numbers aren't settled. Another state at a charge of −3 isn't counted, since some of the charge is in a band. If it is counted, then by DD-RSH-CAM's own states, at +1, 0, −1, −2 and −3, (−2/−3) lies 0.24 eV below the conduction-band bottom. The energy of so spread an electron depends on the cell. At its one k-point, the perfect crystal's lowest empty level lies 0.21 eV above the conduction-band bottom, and the electron gains up to 0.34 eV by exchange with itself.", "The search can miss holes that are trapped on separate anions, and the hybrid was given a further start for them only where its notes say so, on one choice of atoms. So a state with several holes may lie lower than any here, by some tenths of an eV or more, which would move or add levels on the valence band's side."]}, "run_times": ["HSE06 single point, with a search for lower states, in our DFT code, 2 runs (70 atoms): 276 to 338 s each on 8 vCPUs (AMD EPYC).", "HSE06 relaxation, with a search for lower states, in our DFT code, 9 runs (70 atoms): 216 to 5,889 s each on 8 vCPUs (AMD EPYC, Intel Xeon).", "HSE06 band edges of the host in our DFT code (14 atoms): 23 s on 16 vCPUs (AMD EPYC).", "HSE06 relaxation of the host's own cell in our DFT code (14 atoms): 71 s on 8 vCPUs (AMD EPYC).", "HSE06 band edges of the host in our DFT code (14 atoms): 105 s on 8 vCPUs (Intel Xeon).", "DD-RSH-CAM single point, with a search for lower states, in our DFT code, 2 runs (70 atoms): 458 to 1,954 s each on 8 vCPUs (AMD EPYC, Intel Xeon).", "DD-RSH-CAM relaxation, with a search for lower states, in our DFT code, 10 runs (70 atoms): 336 to 8,803 s each on 8 vCPUs (AMD EPYC, Intel Xeon).", "DD-RSH-CAM band edges of the host in our DFT code (14 atoms): 26 s on 16 vCPUs (AMD EPYC).", "DD-RSH-CAM relaxation of the host's own cell in our DFT code (14 atoms): 243 s on 8 vCPUs (Intel Xeon).", "DD-RSH-CAM band edges of the host in our DFT code (14 atoms): 176 s on 8 vCPUs (Intel Xeon).", "HSE06 single point of a reference in our DFT code, 2 runs (1 to 2 atoms): 20 to 29 s each on 8 vCPUs (AMD EPYC).", "r²SCAN single point, with a search for lower states, in our DFT code, 5 runs (70 atoms): 86 to 303 s each on 8 vCPUs (AMD EPYC, Intel Xeon).", "r²SCAN single point of a reference in our DFT code, 2 runs (1 to 2 atoms): 5 to 8 s each on 8 vCPUs (AMD EPYC).", "G₀W₀ of the host in our DFT code (14 atoms): 17 s on 16 vCPUs (AMD EPYC).", "G₀W₀ of a doped supercell in our DFT code (70 atoms): 57 s on 16 vCPUs (AMD EPYC)."]}